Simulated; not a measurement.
{"formula": "Mn6OF11", "space_group": "Cm", "property": "piezoelectric response", "method": {"name": "r²SCAN+U (U = 1.7 eV on Mn), from the Berry phases and stresses of strained cells, the Born charges and the vibrations at Γ, at 0 K, with those charges from Berry phases, and with the electronic permittivity in HSE06, in its magnetic order", "program": "dft", "known_error": "In our tests of r²SCAN on three crystals like wurtzite, d₃₃ was 2 to 20% from the measured one, and a soft crystal's coefficients, or those whose electrons' and atoms' parts largely cancel, can be much further off; none of those tests was on a magnet."}, "notes": ["Perturbation theory here doesn't take r²SCAN with spin, so the electronic permittivity, on which k² and g rest in part, is HSE06's. In our tests HSE06's electronic permittivity was 5% below the measured one in MnO, and 7 to 25% below PBEsol+U's in four oxides.", "The coefficients are the independent ones of one domain, in Voigt's notation, with x along a and y in the plane of a and b. e is for a held strain, and d for a free crystal. Both change sign in the inverted crystal.", "The remaining notes are on the crystal's structure and ground state.", "In our tests on five chlorides and bromides, the gap in r²SCAN with a U was up to 1.5 eV too narrow. We have tested no fluoride, whose gap may be several eV too narrow.", "r²SCAN+U can choose the wrong magnetic order, or give one to a crystal that really has none."], "values": {"largest_longitudinal_e_C_per_m2": 0.47, "largest_longitudinal_d_pC_per_N": 4.3, "largest_shear_d_pC_per_N": 6.5, "size_of_hydrostatic_d_pC_per_N": 1.6, "largest_longitudinal_g_mV_m_per_N": 56.9, "largest_thickness_coupling_k2_percent": 1.9, "largest_shear_thickness_coupling_k2_percent": 1.5, "largest_clamped_film_e31f_C_per_m2": 0.39, "largest_harvesting_figure_GPa": 1.8, "e_C_per_m2": {"e11": -0.1, "e12": 0.05, "e13": -0.1, "e15": -0.11, "e24": -0.03, "e26": 0.04, "e31": 0.15, "e32": -0.04, "e33": 0.47, "e35": 0.06}, "d_pC_per_N": {"d11": -0.6, "d12": 1.2, "d13": -0.7, "d15": -2.9, "d24": -2.7, "d26": 3.5, "d31": -0.9, "d32": -1.7, "d33": 4.2, "d35": 2.3}, "elastic_constants_GPa": {"C11": 172, "C12": 54.3, "C13": 97.2, "C22": 170, "C23": 55.1, "C33": 157, "C44": 20.3, "C55": 51.8, "C66": 18.5, "C15": -6.0, "C25": 26.2, "C35": -4.3, "C46": 8.1}}, "structure": {"cell": {"a": 9.39, "b": 6.897, "c": 7.513, "beta": 109.56}, "sites": [["Mn", "2a", 0, 0, 0], ["Mn", "2a", 0.0031, 0, 0.469], ["Mn", "2a", 0.3152, 0, 0.323], ["Mn", "2a", 0.3309, 0, 0.8152], ["Mn", "2a", 0.6614, 0, 0.1443], ["Mn", "2a", 0.669, 0, 0.6349], ["O", "2a", 0.0909, 0, 0.288], ["F", "2a", 0.2311, 0, 0.0215], ["F", "2a", 0.438, 0, 0.6157], ["F", "2a", 0.5509, 0, 0.3421], ["F", "2a", 0.7628, 0, 0.9338], ["F", "2a", 0.908, 0, 0.6724], ["F", "4b", 0.1621, 0.1929, 0.6383], ["F", "4b", 0.3328, 0.3098, 0.3214], ["F", "4b", 0.498, 0.1979, 0.9751]], "relaxed_in": "r²SCAN+U (U = 1.7 eV on Mn)", "starting_structure": "a calculated one from the Alexandria database"}, "ground_state": {"method": "r²SCAN+U", "program": "dft", "energy_above_hull_meV_per_atom": 28, "magnetic_order": "ferrimagnetic"}, "notes_on_the_results": {"notes": ["The longitudinal e is largest in size along (x, y, z) = (0.02, 0.00, 1.00), at +0.47 C/m². Of that, −0.06 comes from the electrons with the atoms held, and +0.53 from the atoms' shifts.", "A plate's most nearly longitudinal thickness vibration has a coupling k² of up to 1.9%, with the plate's normal along (x, y, z) = (0.07, 0.00, 1.00). Along it, the static permittivity with the cell held is 8.3, and the stiffness against stretching is 156 GPa. A shear thickness vibration's k² is up to 1.5%, with the normal along (x, y, z) = (−0.29, 0.46, 0.84). Its motion is along (x, y, z) = (−0.64, 0.64, −0.43), with an e of 0.19 C/m² in size and a stiffness at zero field of 28.4 GPa. The static permittivity along that normal is 8.9.", "In a film that its substrate holds in the plane, the transverse coefficient e₃₁,f, which is the charge on its faces for a stretch in the plane, is up to 0.39 C/m² in size, with the film's normal along (x, y, z) = (−0.76, 0.26, 0.59). With that normal, e₃₁,f is +0.39 C/m² for a stretch along (x, y, z) = (0.61, −0.03, 0.79), against −0.01 for one across that. Of the +0.39, +0.08 comes from the electrons with the atoms held, and +0.31 from the atoms' shifts. The harvesting figure e₃₁,f²/ε is up to 1.8 GPa, with the normal along (x, y, z) = (−0.76, 0.28, 0.58), where the film's relative permittivity is 9.3.", "In size, the largest longitudinal d is 4.3 pC/N, along (x, y, z) = (0.07, 0.00, 1.00). The largest voltage coefficient g of a plate with electrodes on its faces, which is d over the free crystal's permittivity, both along its normal, is 56.9 mV m/N, along (x, y, z) = (0.14, 0.00, 0.99). The largest shear coefficient of any cut is 6.5 pC/N in size, with the field along (x, y, z) = (−0.28, 0.45, 0.85), and the shear in a plane that contains the field. The hydrostatic coefficient, which is the polarisation that an equal pressure on all sides gives, is 1.6 pC/N in size.", "For comparison, the crystal was relaxed again and calculated wholly in PBEsol, with a U of 3.9 eV on Mn. Its volume there is 0.8% larger. Its gap on the k-mesh is then 0.55 eV. That gives a largest longitudinal e of 0.53 C/m² and d of 5.2 pC/N. That relaxation, and any run in PBEsol with phonons or Berry phases, count in this record's times, but not in its values.", "The remaining notes are on the crystal's structure and ground state.", "Another structure of this formula, one from the Materials Project in space group P-1, lies 17 meV per atom below the crystal."]}, "run_times": {"this_property": ["r²SCAN+U finite-difference Γ-point phonons with their ground state (18 atoms, 128 k-points, spin-polarised): 21 min on 16 vCPUs (Intel Xeon).", "r²SCAN+U single point with Berry-phase polarisation, 76 runs (18 atoms, spin-polarised): from 20 s (245 k-points) to 3.0 min (384 k-points) on 16 vCPUs, summing to 98 min.", "HSE06 single point (18 atoms, 45 k-points, spin-polarised): 7.2 min on 16 vCPUs (Intel Xeon).", "HSE06 DFPT permittivity and Born charges with their ground state (18 atoms, 45 k-points, further k-points of its own for the field's response, spin-polarised): 16 min on 32 vCPUs (Intel Xeon).", "PBEsol+U single point, 4 runs (18 atoms, spin-polarised): from 21 s (30 k-points, light settings) to 34 s (45 k-points) on 4 vCPUs (Intel Xeon), summing to 1.9 min.", "PBEsol+U single point, 2 runs (18 atoms, spin-polarised): 33 s (240 k-points) and 51 s (192 k-points) on 16 vCPUs (Intel Xeon).", "PBEsol+U search for the lowest filling of the orbitals, 2 runs (18 atoms, 16 k-points, spin-polarised, light settings): 26 to 32 s each on 4 vCPUs (Intel Xeon).", "PBEsol+U relaxation (18 atoms, 72 k-points, spin-polarised, 6 steps): 25 s on 16 vCPUs (Intel Xeon).", "PBEsol+U single point with band energies, 3 runs (18 atoms, 192 k-points, spin-polarised): from 29 s (bands at 9 k-points) to 71 s (bands at 170 k-points) on 16 vCPUs (Intel Xeon), summing to 2.3 min.", "PBEsol+U DFPT Γ-point phonons, permittivity and Born charges with their ground state (18 atoms, 192 k-points, further k-points of its own for the field's response, spin-polarised): 8.4 min on 16 vCPUs (Intel Xeon).", "PBEsol+U single point with Berry-phase polarisation, 9 runs (18 atoms, 384 k-points, spin-polarised): 60 s to 1.9 min each on 16 vCPUs (Intel Xeon), summing to 12 min.", "Together these used 49 vCPU-hours."]}}